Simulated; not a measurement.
{"formula": "Sr2Pb2SmCu3O8", "space_group": "P4/mmm", "property": "Bader charges", "method": {"name": "r²SCAN+U (U = 3 eV on Cu), with Bader's analysis of the density", "program": "our DFT code", "known_error": "In our tests on ten compounds of lanthanides with 4f in the core, our DFT code's charge on the lanthanide was 0.03 to 0.08 e higher than VASP's, and no other element's differed by more."}, "notes": ["Sites are numbered by element in the order of the structure's list, and are given only where an element's atoms differ by 0.05 e or more.", "A Bader charge is not an oxidation state: in a salt it's usually smaller, and in an alloy it also counts how the atoms share the space.", "Our own script averages the atoms' charges, and gives any maximum of the density on a bond between two like atoms of a non-metal or metalloid to those atoms.", "The values leave out spin–orbit coupling.", "The remaining notes are on the crystal's structure and ground state.", "Sm is calculated as trivalent, with its 4f electrons held in the core, so their moment and levels are left out. Its PAW file is pslibrary's, regenerated with an added f projector that was set by agreement with VASP.", "Sm's empty 4f level may really lie below the conduction band, and narrow the gap.", "VASP's runs for spin–orbit coupling didn't start from the ground state's filling of the orbitals, and with a U they may have ended in others.", "In our tests on ten oxides and oxychlorides of divalent Cu, the gap in r²SCAN with a U missed measured ones by 0.4 eV on average, and was from 1.0 too narrow to 0.4 too wide.", "The ground state's values with spin–orbit coupling are our DFT code's without it, plus the changes that VASP finds in r²SCAN+U, since our DFT code can't add it with our PAW files that hold 4f electrons in the core.", "r²SCAN+U can choose the wrong magnetic order, or give one to a crystal that really has none.", "Where Cu is beyond divalent, the gap and the moments can be false: r²SCAN with a U gave both to LaCuO₃, whose films are paramagnetic metals (Wang et al., arXiv:2504.07369, 2025)."], "values": {"mean_charges_e": {"Sr": 1.62, "Pb": 1.17, "Sm": 2.18, "Cu": 0.9, "O": -1.31}, "charges_of_unlike_sites_e": {"Cu1": 0.5, "Cu2": 1.11, "O1": -1.26, "O2": -1.35, "O3": -1.31}, "mean_basin_volumes_Å3": {"Sr": 16.5, "Pb": 22.4, "Sm": 14.2, "Cu": 11.5, "O": 13.2}}, "structure": {"cell": {"a": 3.828, "c": 15.866}, "sites": [["Sr", "2g", 0, 0, 0.2211], ["Pb", "2h", 0.5, 0.5, 0.3868], ["Sm", "1a", 0, 0, 0], ["Cu", "1b", 0, 0, 0.5], ["Cu", "2h", 0.5, 0.5, 0.1079], ["O", "2g", 0, 0, 0.3828], ["O", "2h", 0.5, 0.5, 0.2516], ["O", "4i", 0, 0.5, 0.0951]], "relaxed_in": "r²SCAN+U (U = 3 eV on Cu)", "starting_structure": "a calculated one from the Materials Project"}, "ground_state": {"method": "r²SCAN+U", "program": "our DFT code", "energy_above_hull_meV_per_atom": 10, "magnetic_order_without_4f_moments": "antiferromagnetic"}, "run_times": {"this_property": ["Our DFT code, r²SCAN+U single point with Bader charges (32 atoms, 100 k-points, spin-polarised): 40 s on 16 vCPUs (AMD EPYC)."]}}